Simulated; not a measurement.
{"formula": "CaAlF5", "space_group": "P2_12_12_1", "property": "relaxed structure and formation energy", "method": {"name": "r²SCAN", "program": "dft", "known_error": "On oxides and halides in our tests, it missed measured formation enthalpies by 0.07 eV per atom and volumes by 1% on average. Its competing phases and elements may have used any of our builds. Put on one zero, their energies agreed within 0.13 meV per atom in nine of ten, but about one magnetic run in fifty ended in another state."}, "notes": ["A learned potential took the relaxation's first steps, and DFT finished it. No distortion of lower symmetry was looked for, except any that an order of spins or orbitals brings, so the crystal may be unstable against one.", "The hull is built from a list of measured and predicted phases of these elements, in the same method. Most of those were relaxed by a learned potential and then loosely by DFT, which in a few left the potential's cell as it was.", "A label such as F1 counts that element's sites, in the structure's order.", "The formation energy is relative to fcc Ca, fcc Al and F₂ molecules.", "The gap of a halide in r²SCAN is typically 25 to 35% too narrow, by our tests."], "values": {"formation_energy_eV_per_atom": -4.003, "energy_above_hull_meV_per_atom": 28, "cohesive_energy_eV_per_atom": 5.44, "band_gap_eV": 8.46, "gap_is_direct": true, "least_direct_gap_eV": 8.46, "density_g_per_cm3": 3.27, "volume_Å3_per_atom": 11.76, "magnetic_order": "none", "dimensions_of_bonding": 3, "is_polar": false, "nearest_neighbours_Å": {"Al–F": 1.75, "Ca–F": 2.19}, "neighbours": {"Ca": "7 F at 2.19 to 2.52 Å [1 more F at 3.02 Å]", "Al": "6 F at 1.75 to 1.91 Å [AlF₆ octahedron, angles 85 to 95°]", "F1 and F5": "1 Al at 1.75 to 1.76 Å and 1 Ca at 2.19 to 2.22 Å", "F2 and F3": "1 Al at 1.80 to 1.82 Å and 2 Ca at 2.31 to 2.47 Å", "F4": "2 Al at 1.84 and 1.91 Å (139° apart) and 1 Ca at 2.52 Å"}, "shortest_distances_of_other_pairs_Å": {"Ca–Al": 3.27, "Al–Al": 3.51}, "lowest_mixture_of_other_formulas": [{"formula": "AlF3", "space_group": "R-3c", "share_of_atoms": 0.571, "formation_energy_eV_per_atom": -3.87, "structure_is_from": "the Materials Project"}, {"formula": "CaF2", "space_group": "Fm-3m", "share_of_atoms": 0.429, "formation_energy_eV_per_atom": -4.245, "structure_is_from": "the Materials Project"}], "energy_above_that_mixture_meV_per_atom": 28}, "measured": ["Measured on CaAlF5 (C2/c): volume 13.09 Å³/atom (diffraction)."], "structure": {"cell": {"a": 4.683, "b": 5.292, "c": 13.281}, "sites": [["Ca", "4a", 0.2477, 0.1441, 0.1627], ["Al", "4a", 0.1827, 0.8331, 0.9073], ["F", "4a", 0.0009, 0.1097, 0.9394], ["F", "4a", 0.0432, 0.2734, 0.7017], ["F", "4a", 0.0727, -0.0046, 0.3277], ["F", "4a", 0.0956, 0.1417, 0.5209], ["F", "4a", 0.1535, 0.4559, 0.376]], "relaxed_in": "r²SCAN", "before_relaxation": {"source": "a guess, made by putting other elements into another crystal's structure, and relaxing or resizing it with learned potentials", "space_group": "P2_12_12_1", "cell": {"a": 4.691, "b": 5.298, "c": 13.249}, "sites": [["Ca", "4a", 0.248, 0.147, 0.1624], ["Al", "4a", 0.1826, 0.8302, 0.9073], ["F", "4a", 0.0067, 0.1097, 0.94], ["F", "4a", 0.0465, 0.2697, 0.7008], ["F", "4a", 0.0739, 0.0007, 0.3262], ["F", "4a", 0.0922, 0.1401, 0.5199], ["F", "4a", 0.1563, 0.4603, 0.3759]]}}, "notes_on_the_results": {"notes": ["Through its 7 F, Ca shares edges with 2 Al, and corners with 4 Ca and 4 Al. Through its 6 F, Al shares edges with 2 Ca, and corners with 4 Ca and 2 Al (Al–F–Al 139°).", "Another structure of this formula, a measured one (COD 1000300) in space group C2/c, lies 23 meV per atom below the crystal. That structure has a formation energy of −4.025 eV per atom and 13.1 Å³ per atom, and is listed with 14 atoms in its primitive cell. On its own mesh of k-points, that structure's gap is 8.2 eV in r²SCAN.", "The relaxed crystal is itself among the listed phases, one built by analogy with a form of BaAlF₅.", "No moments survive from a start with parallel spins.", "The band gap is direct, at Γ."]}, "run_times": {"relaxation_and_ground_state": ["The learned potential PET-MAD, first guess at the structure, which DFT may not use (28 atoms): 11 s on 4 vCPUs (AMD EPYC).", "r²SCAN single point (28 atoms, 32 k-points, spin-polarised): 20 s on 4 vCPUs (AMD EPYC).", "r²SCAN single point (28 atoms, 120 k-points): 14 s on 16 vCPUs (Intel Xeon).", "r²SCAN relaxation (28 atoms, 32 k-points, 5 steps): 24 s on 16 vCPUs (Intel Xeon).", "r²SCAN single point with band energies (28 atoms, 32 k-points, bands at 59 k-points): 14 s on 16 vCPUs (Intel Xeon).", "r²SCAN single point with band energies (28 atoms, 32 k-points, bands at 9 k-points): 13 s on 4 vCPUs (AMD EPYC).", "Together these used 17 vCPU-minutes."]}}